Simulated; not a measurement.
{"material": "amorphous Hf₇₆Si₁₇Al₇ oxide", "nominal_atomic_percent": {"Al": 2.36, "Hf": 25.63, "O": 66.27, "Si": 5.73}, "how_its_cells_were_made": "The learned potential PET-MAD-S 1.6 cooled 6 melts of about 101 atoms (starting temperature 4200 to 4400 K) at 92 to 97 K/ps, with its pressure corrected to DFT's, to 45% of their starting temperature, and then to 300 K in a few ps. VASP, in r²SCAN+rVV10 without spin, then relaxed each glass's atoms and volume at 0 K. Springs kept the hot anions from pairing. So fast a quench leaves more disorder than a real glass has, and the composition may really crystallise or unmix.", "cell": "Number 6 of 6. One cell's values scatter about the glass's.", "atoms_in_the_cell": {"Al": 2, "Hf": 26, "O": 67, "Si": 6}, "structure": {"method": "A learned potential's quench, last relaxed in r²SCAN+rVV10 by our DFT code.", "cubic_cell_side_angstrom": 10.764, "positions_angstrom": {"Al": [[7.77, 8.8, 0.67], [7.06, 1.45, 6.33]], "Hf": [[8.17, 4.66, 9.94], [0.34, 8.0, 10.35], [8.95, 4.28, 4.87], [1.75, 5.66, 1.6], [6.02, 9.36, 6.02], [9.89, 7.01, 3.05], [3.5, 2.96, 1.35], [0.1, 10.75, 8.15], [2.71, 7.11, 5.94], [1.13, 9.76, 4.86], [3.29, 9.26, 8.19], [4.25, 1.85, 5.13], [9.59, 1.28, 4.52], [5.08, 6.14, 1.17], [10.63, 5.12, 7.79], [6.3, 7.61, 9.23], [2.6, 2.4, 8.06], [9.19, 7.92, 6.28], [1.74, 4.32, 4.7], [4.17, 8.29, 3.38], [2.62, 10.67, 0.16], [3.07, 5.61, 9.27], [10.49, 10.74, 1.41], [7.5, 9.82, 3.36], [0.49, 2.68, 10.28], [5.4, 5.03, 4.12]], "O": [[8.73, 5.58, 3.4], [7.09, 2.03, 1.48], [6.09, 2.54, 7.39], [2.29, 8.16, 4.15], [7.4, 7.24, 7.27], [4.25, 1.71, 3.11], [3.62, 5.53, 4.9], [5.4, 0.53, 5.95], [9.18, 0.59, 9.01], [10.35, 8.36, 4.61], [1.42, 5.57, 6.32], [8.84, 2.87, 3.3], [2.61, 2.13, 10.19], [0.67, 1.99, 8.19], [3.86, 9.45, 10.06], [1.2, 3.87, 0.91], [10.75, 0.31, 6.02], [8.92, 0.3, 2.72], [9.96, 3.95, 9.41], [2.85, 0.2, 4.47], [7.78, 0.41, 4.92], [3.04, 0.48, 7.82], [7.69, 8.62, 5.12], [4.53, 8.03, 5.48], [5.28, 8.85, 7.86], [6.73, 0.91, 9.86], [0.64, 0.62, 10.42], [5.59, 9.69, 3.91], [0.85, 5.79, 3.49], [4.86, 6.4, 9.87], [0.02, 3.32, 4.95], [7.09, 5.29, 5.39], [8.43, 4.23, 1.06], [6.42, 3.78, 9.76], [5.27, 4.39, 2.21], [5.58, 3.19, 4.8], [1.59, 4.3, 8.69], [8.44, 2.54, 5.88], [8.39, 4.76, 7.72], [1.24, 9.37, 1.04], [3.41, 6.93, 1.94], [9.54, 9.24, 0.34], [4.68, 1.27, 0.66], [1.38, 9.37, 9.16], [2.19, 1.23, 1.83], [6.31, 7.73, 0.58], [3.15, 7.11, 7.92], [1.92, 8.97, 6.57], [10.72, 6.77, 1.25], [1.89, 6.67, 10.49], [5.84, 5.25, 7.67], [9.81, 9.13, 7.6], [4.06, 3.8, 8.55], [9.78, 1.99, 0.95], [5.62, 6.85, 3.12], [7.28, 10.7, 7.39], [6.79, 10.24, 1.34], [10.59, 6.76, 8.72], [9.68, 5.94, 6.0], [0.41, 0.2, 3.41], [3.59, 9.91, 2.12], [7.48, 9.26, 9.62], [2.67, 3.93, 2.96], [3.52, 4.79, 0.43], [2.76, 2.89, 6.01], [8.38, 8.28, 2.36], [7.91, 6.54, 9.83]], "Si": [[8.52, 2.76, 1.71], [5.66, 3.73, 8.34], [7.7, 10.74, 8.95], [6.27, 0.91, 0.65], [7.24, 5.64, 6.97], [3.19, 0.49, 2.9]]}}, "density": {"method": "The volume that VASP's r²SCAN+rVV10 gave after the learned potential's quench.", "known_error": "It was 4% from the measured density (root mean square) in 45 oxide glasses and dense films.", "g_per_cm3": 7.9}, "thermal_conductivity": {"method": "Calculated by the harmonic theory of Allen and Feldman, in r²SCAN+rVV10 without spin, by our plane-wave PAW DFT code. That relaxed the cell's atoms again at its volume, to 0.003 eV/Å, and found its force constants by perturbation theory, at 500 eV and Γ. They were interpolated to 4×4×4 wavevectors, with the long-ranged forces of the Born charges. A mode's diffusivity sums its couplings to the others by the heat flux, and we gave that sum's delta function a Gaussian's standard deviation of 1.2 meV, which is four spacings of the lower half of the modes. The modes have Bose–Einstein statistics, and the structure is frozen at every temperature. Anharmonicity, the long free paths of sound waves, any electrons' heat and a film's interfaces are left out.", "known_error": "It usually reads low, and it failed its check on films. For about 55 bulk oxide glasses at room temperature, it gave a median 0.8 of the measured value, and 0.65 to 1.1 for eight in ten. About a quarter of those were measured as diffusivities, which we multiplied by our own heat capacities. For 19 oxide and nitride films the median was 0.8 too, but that range was 0.5 to 1.6, and it predicted the changes between one laboratory's films no better than assuming none. In–Zn and In–Ga–Zn oxides read 0.45 to 0.75, and no oxide of Hf or Zr could be checked. Other temperatures are nearly unchecked, and the cold values can be much lower still, as Si₃N₄'s was at 100 K.", "cautions": ["Some of these results are doubtful; see the notes after them."], "at_300_k_w_per_m_k": 0.783, "along_x_y_and_z_at_300_k_w_per_m_k": [0.734, 0.763, 0.851], "by_temperature_w_per_m_k": {"100 K": 0.389, "150 K": 0.53, "200 K": 0.64, "250 K": 0.722, "300 K": 0.783, "400 K": 0.86, "500 K": 0.905, "600 K": 0.932}, "notes_on_the_results": {"cautions": ["In this cell, some interpolated modes away from Γ are imaginary, and are left out."]}}, "dielectric_response": {"method": "Perturbation theory in r²SCAN+rVV10 by our DFT code, on a shifted 2×2×2 mesh, with the ions' part from the harmonic modes at Γ. One soft mode can dominate that part in a cell.", "known_error": "These weren't themselves checked against measurements. In 356 oxide cells both constants were a median 2% above those of a method in VASP, whose static constant erred by about 25% against measured oxides. That one was 1.6 to 1.8 times too high for five of nine films with much La or Zr, and only 0.4 to 0.6 of the four highest measured constants, those of Nb₂O₅, SrTa₂O₆, LaLuO₃ and a bismuth borate.", "electronic_dielectric_constant": 3.9, "static_dielectric_constant": 17.5, "mean_born_charges_e": {"Al": 3.24, "Hf": 4.86, "O": -2.3, "Si": 3.51}}, "run_times": ["r²SCAN+rVV10 relaxation, perturbation theory with a field and Allen–Feldman sums in our DFT code (101 atoms): 754 s on 16 vCPUs (AMD EPYC)."]}